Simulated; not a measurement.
{"formula": "YCo3B2", "space_group": "P6/mmm", "property": "relaxed structure and ground state", "method": {"name": "MS2", "program": "VASP 6.6.1", "in_general": "The crystal is relaxed with density functional theory in VASP, a plane-wave PAW code, using MS2, a meta-GGA functional, with spin. DFT starts from a learned potential's guess (PET-MAD or PET-OMat) where that lies near the starting structure, and from the starting structure too where the guess goes far. A few collinear magnetic orders are tried wherever a moment survives, and the relaxation keeps the starting symmetry unless such an order lowers it. All this is at 0 K, for perfectly ordered crystals, without zero-point energy, spin–orbit coupling, a Hubbard U or long-range dispersion forces. VASP gives the energies, forces and stresses, and our own optimiser moves the atoms and the cell, with the stress corrected for the finite cutoff. In our tests, runs on one structure settled in states up to 0.17 eV per atom apart, and volumes were up to 8% too small.", "caveats": ["In our tests on magnetic metals, MS2's runs in VASP on one structure settled in states up to 0.17 eV per atom apart."]}, "structure": {"cell": {"a": 5.032, "c": 2.938}, "sites": [["Y", "1a", 0, 0, 0], ["Co", "3g", 0.5, 0, 0.5], ["B", "2c", "1/3", "2/3", 0]], "relaxed_in": "MS2", "starting_structure": "a measured one from the Crystallography Open Database", "before_relaxation": {"space_group": "P6/mmm", "cell": {"a": 5.051, "c": 3.035}, "sites": [["Y", "1a", 0, 0, 0], ["Co", "3g", 0.5, 0, 0.5], ["B", "2c", "1/3", "2/3", 0]]}}, "values": {"volume_Å3_per_atom": 10.74, "density_g_per_cm3": 7.41, "formation_energy_eV_per_atom": -0.367, "band_gap_eV": 0.0, "magnetic_order": "antiferromagnetic", "net_spin_moment_μB_per_formula_unit": 0.0, "largest_atomic_spin_moment_μB": 0.6}, "measured": ["Measured at an unlisted temperature: a = 5.051 Å and c = 3.035 Å (Ido et al., Journal of Applied Physics, 1994; COD 1510628). The relaxed volume is 3.9% smaller."], "notes_on_the_results": {"notes": ["Relaxed YCo₃B₂: space group P6/mmm, 6 atoms in the primitive cell, 10.74 Å³ per atom, 7.41 g/cm³", "Neighbours: Y has 6 B at 2.91 Å, 12 Co at 2.91 Å and 2 Y at 2.94 Å. Co has 4 B at 2.07 Å, 4 Co at 2.52 Å and 4 Y at 2.91 Å. B has 6 Co at 2.07 Å and 3 Y at 2.91 Å [BCo₆Y₃ tricapped trigonal prism].", "Formation energy: −0.367 eV per atom, from hcp Y (space group P6_3/mmc, ferromagnetic in MS2, unlike the real metal), ferromagnetic fcc Co (space group Fm-3m, not its usual form) and α-rhombohedral B (space group R-3m).", "Magnetism: antiferromagnetic, with no net moment. Spins are opposed in 2/3 of the Co–Co pairs at 2.52 Å and in none at 2.94 Å. The spins form (110) layers 1.3 Å apart, two up and two down. The moments within atomic spheres, whose radii are about 0.4 of each atom's shortest bond and so grow with it, are Co ±0.60 and ±0.54 μB.", "This is the lowest state found from seven collinear starts. On the structure relaxed from parallel spins, rougher runs with fewer k-points give the states these energies in meV per Co, by the share of Co–Co pairs that are opposed: this order (2/3 at 2.51 Å and 1/3 at 4.35 Å), −17.2; 2/3 at 2.51 Å and 2/3 at 4.35 Å, −12.0; parallel (0.4 μB on Co), 0; no moments, +44. With each relaxed and with the full k-points, this state lies 17.5 meV per Co below parallel spins.", "Band gap (MS2): none, so it is a metal. Its electrons could fill whole bands, but these overlap the next by at least 0.94 eV. The density of states at the Fermi level, averaged over about 0.1 eV, is 0.30 per eV per atom."]}, "run_times": {"this_calculation": ["VASP, MS2 single point, 9 runs: from 95 s (6 atoms, 539 k-points, light settings) to 35 min (6 atoms, 588 k-points, spin-polarised, light settings) on 4 vCPUs, summing to 99 min.", "VASP, MS2 single point, 5 runs (spin-polarised): from 7.7 min (6 atoms, 896 k-points) to 30 min (12 atoms, 448 k-points) on 16 vCPUs, summing to 69 min.", "The learned potential PET-OMat, finite-difference Hessian to precondition DFT's relaxation, 4 runs: from 8 s (6 atoms) to 13 s (12 atoms) on 4 vCPUs (Intel Xeon), summing to 41 s.", "VASP, MS2 relaxation, 4 runs (spin-polarised): from 16 min (6 atoms, 360 k-points, 4 steps) to 51 min (12 atoms, 448 k-points, 5 steps) on 16 vCPUs (AMD EPYC), summing to 1.8 h.", "VASP, MS2 single point with band energies (12 atoms, 448 k-points, bands at 180 k-points, spin-polarised): 28 min on 16 vCPUs (AMD EPYC).", "Together these used 61 vCPU-hours."]}}